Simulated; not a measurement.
{"formula": "CrN", "space_group": "P-6m2", "property": "magnetic moments under pressure", "method": {"name": "r²SCAN, from cells of slightly less and more volume with the shape and atoms relaxed, at 0 K", "program": "dft", "known_error": "In our tests of r²SCAN on three strongly magnetic metals, the net moment's fall with pressure was within 12% of the measured one in two of them, but three times too small in YFe₂, and in 29 crystals whose d ln m/d ln V was 1 or more, another meta-GGA found no magnetic order in half, and typically differed by a factor of two in the rest."}, "notes": ["r²SCAN can give V, Cr or Mn moments that are too large, or that the real metal lacks, and may then make it far too soft. In one test, on ten metals in which a third or more of the atoms were of those elements and had at least 1 μB, three bulk moduli were 24 to 43% below the measured ones, and the rest within 18%.", "The remaining notes are on the crystal's structure and ground state.", "r²SCAN can give a metal moments that are too large, or that the real one lacks, and can choose the wrong order."], "caution": "The crystal's structure or ground state is in some doubt; see the notes after the results.", "structure": {"cell": {"a": 2.745, "c": 2.6}, "sites": [["Cr", "1a", 0, 0, 0], ["N", "1d", "1/3", "2/3", 0.5]], "relaxed_in": "r²SCAN", "starting_structure": "a calculated one from the Alexandria database"}, "values": {"log_moment_slope_with_log_volume": 2.33, "hydrostatic_bulk_modulus_GPa": 223}, "measured": ["Measured on CrN (Pnma): bulk modulus 262 GPa (powder, 295 K, synchrotron XRD in a diamond-anvil cell)."], "ground_state": {"method": "r²SCAN", "program": "dft", "energy_above_hull_meV_per_atom": 333, "magnetic_order": "antiferromagnetic"}, "notes_on_the_results": {"notes": ["With 2% less and more volume (steps of 0.02 in ln V), and the shape and atoms relaxed, in the same magnetic order, the pressure changes by +4.62 and −4.31 GPa, which is a bulk modulus of 223 GPa. Each 1% of volume changes a by 0.38% and c by 0.23%.", "The integral of the spin density's size, which is 1.09 μB per atom, changes by −4.87% when squeezed and by +4.45% when stretched, so d ln m/d ln V is 2.33.", "The remaining notes are on the crystal's structure and ground state.", "The crystal lies 333 meV per atom above another structure of this formula, a measured one (COD 9016422) in space group Fm-3m.", "In its magnetic order, a distortion strains the crystal by up to 0.8% and shifts atoms by up to 0.05 Å, which is averaged out in the structure that is given."]}, "run_times": {"this_property": ["r²SCAN relaxation in a fixed cell, 6 runs (8 atoms, 1,372 k-points, spin-polarised): from 12 s (3 steps) to 23 s (4 steps) on 16 vCPUs (AMD EPYC), summing to 1.7 min."]}}